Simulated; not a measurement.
{"formula": "LiAsO3", "space_group": "C2/c", "property": "electric field gradients and quadrupole couplings", "method": {"name": "r²SCAN", "program": "dft", "known_error": "In our tests on 74 crystals, 83 quadrupole couplings of various elements lay typically 10% from the measured ones, and within 25% four times in five, though small ones can be far off."}, "notes": ["The gradients are for atoms at rest. Vzz is the tensor's principal value of largest size. A coupling is the size of eQVzz/h, for the isotope's tabulated quadrupole moment Q (Stone, IAEA, INDC(NDS)-0833, 2021). A site's number counts its element's sites in the structure's order.", "The remaining notes are on the crystal's structure and ground state.", "A real form can lie above another if it is made at high pressure or temperature. DFT can also misrank two forms, as r²SCAN puts rutile above anatase, and hcp Co above bcc.", "The gap in r²SCAN is typically 20 to 30% too narrow, by our tests."], "caution": "The crystal's structure or ground state is in some doubt; see the notes after the results.", "structure": {"cell": {"a": 10.147, "b": 9.326, "c": 5.224, "beta": 110.26}, "sites": [["Li", "4e", 0, 0.105, 0.25], ["Li", "4e", 0, 0.7872, 0.25], ["As", "8f", 0.2081, 0.4043, 0.2366], ["O", "8f", 0.1282, 0.2519, 0.126], ["O", "8f", 0.1195, 0.084, 0.6412], ["O", "8f", 0.1385, 0.4653, 0.4814]], "relaxed_in": "r²SCAN", "starting_structure": "a measured one from the Crystallography Open Database"}, "values": {"sites": {"Li1": {"Vzz_1e21_V_per_m2": -0.12, "asymmetry": 0.25, "isotope": "7Li", "quadrupole_coupling_size_MHz": 0.116, "highest_NQR_line_MHz": 0.059}, "Li2": {"Vzz_1e21_V_per_m2": 0.145, "asymmetry": 0.71, "isotope": "7Li", "quadrupole_coupling_size_MHz": 0.141, "highest_NQR_line_MHz": 0.076}, "As": {"Vzz_1e21_V_per_m2": -17.6, "asymmetry": 0.43, "Vzz_axis": "at 27° to its shortest bond (to O)", "isotope": "75As", "quadrupole_coupling_size_MHz": 133, "highest_NQR_line_MHz": 68.4}, "O1": {"Vzz_1e21_V_per_m2": 14.5, "asymmetry": 0.11, "isotope": "17O", "quadrupole_coupling_size_MHz": 9.0, "highest_NQR_line_MHz": 2.69}, "O2": {"Vzz_1e21_V_per_m2": 14.6, "asymmetry": 0.05, "isotope": "17O", "quadrupole_coupling_size_MHz": 9.01, "highest_NQR_line_MHz": 2.7}, "O3": {"Vzz_1e21_V_per_m2": 14.6, "asymmetry": 0.62, "isotope": "17O", "quadrupole_coupling_size_MHz": 9.06, "highest_NQR_line_MHz": 2.55}}}, "ground_state": {"method": "r²SCAN", "program": "dft", "energy_above_hull_meV_per_atom": 27, "magnetic_order": "none"}, "notes_on_the_results": {"notes": ["By Löwdin's projections, As's p orbital along the axis of Vzz holds 0.65 electrons, and the two across it 0.66 each on average. These counts move charge from anions to cations, so they compare only between sites with like neighbours, and to about 0.03 electron. In our tests an imbalance of under 0.2 electron followed the gradient poorly.", "The remaining notes are on the crystal's structure and ground state.", "The crystal lies 27 meV per atom above another structure of this formula, a measured one (COD 1529820) in space group R-3."]}, "run_times": {"this_property": ["r²SCAN single point with electric field gradients (20 atoms, 168 k-points): 7 s on 16 vCPUs (AMD EPYC).", "r²SCAN single point (20 atoms, 168 k-points): 9 s on 16 vCPUs (AMD EPYC).", "Together these used 4.3 vCPU-minutes."]}}